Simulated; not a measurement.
{"formula": "LiAg2(BF4)F2", "space_group": "P1", "property": "spin–orbit splittings at the band edges", "method": {"name": "r²SCAN with spin–orbit coupling", "program": "dft", "known_error": "In our tests on 11 semiconductors with no atom heavier than tellurium, r²SCAN's split-off energies were typically 5% under the measured ones (in Carrier and Wei, arXiv:cond-mat/0403409), while its gaps are usually too narrow, and its spin splittings have had only one test against measurement (Sakano et al., arXiv:1205.3005)."}, "notes": ["The bands, and so the gap, were made self-consistent with spin–orbit coupling, with no atom moved.", "Coordinates of k are in the reciprocal axes of the conventional cell.", "The remaining notes are on the crystal's structure and ground state.", "r²SCAN puts Cu's and Ag's filled d levels too high, so such a compound's gap is typically 1 to 2 eV too narrow, and can close."], "caution": "The crystal's structure or ground state is in some doubt; see the notes after the results.", "values": {"r²SCAN_gap_without_the_coupling_eV": 2.2, "r²SCAN_gap_with_the_coupling_eV": 2.16, "valence_top_at": "near k = (0.04, 0.02, −0.04)", "conduction_bottom_at": "Γ", "valence_spin_splitting_meV": 16, "valence_spin_splitting_coefficient_α_eV_Å": 0.13, "conduction_spin_splitting_meV": 0, "conduction_spin_splitting_coefficient_α_eV_Å": "under 0.05"}, "structure": {"cell": {"a": 4.406, "b": 4.934, "c": 6.003, "alpha": 78.6, "beta": 82.99, "gamma": 87.92}, "sites": [["Li", "1a", 0, 0, 0], ["Ag", "1a", 0.3687, 0.9288, 0.5041], ["Ag", "1a", 0.8761, 0.5114, 0.5435], ["B", "1a", 0.4643, 0.4665, 0.0605], ["F", "1a", -0.0536, 0.0748, 0.6964], ["F", "1a", 0.3433, 0.2361, 0.0018], ["F", "1a", 0.33, 0.7101, 0.9512], ["F", "1a", 0.404, 0.4466, 0.3005], ["F", "1a", 0.778, 0.4705, 0.9962], ["F", "1a", 0.8218, 0.8952, 0.2942]], "relaxed_in": "r²SCAN", "starting_structure": "a calculated one from the Alexandria database"}, "ground_state": {"method": "r²SCAN", "program": "dft", "energy_above_hull_meV_per_atom": 55, "magnetic_order": "none"}, "notes_on_the_results": {"notes": ["Without the coupling, neither edge is a threefold level that lies clear of the other bands, so no split-off energy is given.", "Spins at the valence edge: the band's two branches lie 16 meV apart. The edge lies 0.086 Å⁻¹ from Γ, where time reversal makes them meet, and 3.7 meV higher than the band there. Near Γ they part by 2αk, with a linear coefficient α of 0.13 eV Å roughly along [1 0 0], 0.08 roughly along [0 1 0], and next to nothing at right angles to both. The spins mix Rashba's pattern with Dresselhaus's. Their component along any one axis makes up at most 74% of their squared length, with each direction of k weighted by its splitting squared. Rashba's pattern makes up 38% of the spins' squared length, with the same weights.", "Spins at the conduction edge: the band's two branches lie within 1 meV of each other. Near Γ they have no splitting that is linear in k, or one with a coefficient under 0.05 eV Å. The fit gives about 0.044, which is too small to be resolved here.", "The remaining notes are on the crystal's structure and ground state.", "The crystal's relaxation moved far from the starting structure."]}, "run_times": {"this_property": ["r²SCAN+SOC single point with band energies (10 atoms, 75 k-points, with a search for the band edges over many further k-points): 19 s on 16 vCPUs (Intel Xeon)."]}}